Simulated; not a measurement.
{"formula": "SrS2O6", "space_group": "R3", "property": "effective masses", "method": {"name": "r²SCAN+rVV10 without spin–orbit coupling or phonons, as the bare bands' conductivity masses, averaged over each edge's carriers at 300 K", "program": "The DFT code and BoltzTraP2 26.3.1", "known_error": "In our tests against HSE06 with spin–orbit coupling, r²SCAN's mean masses were 8% off for the electrons of 12 semiconductors and 13% off for the holes of nine, which were mostly too light."}, "notes": ["A carrier's mass is the harmonic mean over directions.", "The distance to the next band is the least at one k-point, among the states within 0.1 eV of the edge.", "Coordinates of k are in the reciprocal axes of the conventional cell.", "The remaining notes are on the crystal's structure and ground state.", "The gap in r²SCAN+rVV10 is typically 20 to 30% too narrow, by our tests."], "structure": {"cell": {"a": 5.883, "c": 16.484}, "sites": [["Sr", "3a", 0, 0, 0], ["S", "3a", 0, 0, 0.2676], ["S", "3a", 0, 0, 0.3981], ["O", "9b", 0.1297, 0.4009, 0.0859], ["O", "9b", 0.1393, 0.7419, 0.9128]], "relaxed_in": "r²SCAN+rVV10", "starting_structure": "a calculated one from the Alexandria database"}, "values": {"electron_mass_mₑ": 0.9, "electron_masses_by_direction_mₑ": {"in the ab plane": 0.64, "along c": 4.6}, "electron_density_of_states_mass_mₑ": 1.3, "effective_density_of_conduction_states_at_300_K_per_cm3": 3.7e+19, "conduction_bottom_at": "Γ", "distance_to_the_next_conduction_band_eV": 0.81, "hole_mass_mₑ": 2.6, "hole_masses_by_direction_mₑ": {"in the ab plane": 11, "along c": 1.0}, "hole_density_of_states_mass_mₑ": 5.7, "effective_density_of_valence_states_at_300_K_per_cm3": 3.4e+20, "valence_top_at": "zone-boundary point k = (0, 0, 1.5)", "distance_to_the_next_valence_band_eV": 0.33}, "ground_state": {"method": "r²SCAN+rVV10", "program": "dft", "energy_above_hull_meV_per_atom": 138, "magnetic_order": "none"}, "run_times": {"this_property": ["r²SCAN+rVV10 single point with band energies (9 atoms, 4×4×4 k-mesh, bands at 60 k-points): 13 s on 4 vCPUs (AMD EPYC).", "r²SCAN+rVV10 single point with band energies, 4 runs (9 atoms, 4×4×4 k-mesh): from 9 s (bands at 255 k-points) to 13 s (bands at 320 k-points) on 16 vCPUs (AMD EPYC), summing to 43 s.", "BoltzTraP2, band interpolation and Boltzmann transport (9 atoms, 3 bands, 569 irreducible k-points): 7 s on 4 vCPUs (Intel Xeon).", "Together these used 13 vCPU-minutes."]}}